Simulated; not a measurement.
{"material": "amorphous Sb₅S₇₃Te₂₂", "nominal_atomic_percent": {"S": 73.0, "Sb": 5.0, "Te": 22.0}, "how_its_cells_were_made": "A learned potential (a NEP) cooled 6 melts of about 100 atoms (starting temperature 1200 K) at 0.7 K/ps, under 0.3 GPa, and another, PET-MAD, annealed them. VASP, in r²SCAN+rVV10 without spin, then relaxed each glass's atoms and volume at 0 K. The melts were cooled under a load, which was chosen to bring six trial glasses near their measured densities. So fast a quench leaves more disorder than a real glass has, and the composition may really crystallise or unmix.", "cell": "Number 5 of 6. One cell's values scatter about the glass's.", "atoms_in_the_cell": {"S": 72, "Sb": 4, "Te": 22}, "structure": {"method": "A learned potential's quench, last relaxed in r²SCAN+rVV10 by our DFT code.", "cubic_cell_side_angstrom": 14.081, "positions_angstrom": {"S": [[8.33, 4.89, 6.8], [10.43, 0.75, 1.77], [5.71, 12.91, 1.85], [9.9, 8.43, 13.99], [7.02, 6.65, 4.06], [4.7, 13.01, 12.07], [9.24, 11.28, 8.34], [7.39, 3.11, 6.8], [13.3, 3.13, 9.47], [5.11, 11.56, 6.08], [3.66, 1.76, 13.87], [12.84, 11.86, 8.36], [13.79, 6.18, 4.6], [5.39, 5.02, 13.4], [9.83, 3.49, 0.14], [8.8, 12.26, 5.23], [4.91, 3.21, 10.54], [2.77, 1.83, 2.94], [10.98, 9.33, 10.75], [0.55, 9.46, 10.59], [10.34, 10.02, 7.14], [2.29, 11.82, 8.94], [3.93, 7.01, 3.07], [13.53, 10.82, 13.99], [9.39, 12.59, 13.71], [0.85, 3.11, 10.79], [10.12, 4.83, 5.67], [6.66, 9.0, 9.04], [2.52, 7.08, 13.36], [9.19, 4.66, 12.68], [13.36, 8.88, 0.44], [6.83, 0.41, 9.13], [13.51, 13.9, 5.97], [0.5, 4.53, 3.66], [8.78, 13.75, 1.22], [3.12, 1.33, 4.85], [5.86, 6.66, 2.36], [2.36, 13.56, 7.91], [4.79, 9.26, 9.77], [1.54, 1.25, 11.01], [1.38, 11.19, 13.22], [6.51, 2.33, 1.71], [8.38, 0.02, 4.49], [9.58, 8.1, 7.09], [13.67, 0.08, 2.58], [11.53, 11.18, 11.42], [13.73, 3.57, 0.7], [0.02, 8.49, 2.32], [2.07, 2.6, 6.17], [1.6, 6.1, 0.79], [0.2, 9.96, 5.57], [10.83, 1.81, 5.54], [8.82, 6.82, 10.12], [11.36, 0.29, 6.61], [4.72, 8.8, 11.78], [3.53, 5.51, 4.39], [9.97, 8.06, 1.94], [13.84, 1.08, 4.51], [6.58, 2.88, 4.85], [10.81, 6.22, 2.25], [1.8, 13.0, 0.03], [9.11, 10.95, 3.67], [10.36, 6.87, 8.53], [12.98, 3.66, 2.63], [7.07, 6.91, 9.16], [9.71, 14.0, 12.23], [13.43, 6.52, 10.48], [11.43, 3.64, 6.61], [1.48, 11.55, 5.36], [13.82, 5.46, 14.07], [11.68, 5.93, 11.33], [7.28, 10.17, 3.13]], "Sb": [[12.75, 8.6, 9.16], [5.77, 0.54, 13.93], [4.39, 3.4, 1.48], [10.85, 12.83, 9.65]], "Te": [[11.69, 12.89, 2.67], [12.62, 9.73, 3.85], [8.54, 2.08, 9.82], [3.64, 0.92, 9.53], [11.44, 3.4, 11.0], [6.56, 8.88, 5.03], [0.17, 11.81, 10.32], [3.69, 3.18, 7.86], [5.99, 0.57, 5.02], [7.72, 7.66, 13.32], [1.87, 12.3, 2.37], [0.01, 5.71, 6.98], [4.35, 6.21, 6.57], [6.93, 3.27, 11.9], [4.33, 11.01, 1.82], [3.49, 5.22, 11.98], [12.14, 0.26, 12.07], [6.66, 12.63, 10.7], [6.33, 10.11, 13.03], [3.64, 10.26, 4.92], [9.05, 4.5, 2.17], [2.06, 7.44, 7.56]]}}, "density": {"method": "The volume that VASP's r²SCAN+rVV10 gave after the learned potential's quench.", "known_error": "It was about 4% under the measured density in 32 chalcogenide glasses and films.", "g_per_cm3": 3.33}, "thermal_conductivity": {"method": "Calculated by the harmonic theory of Allen and Feldman, in r²SCAN+rVV10 without spin, by our plane-wave PAW DFT code. That relaxed the cell's atoms again at its volume, to 0.003 eV/Å, and found its force constants by perturbation theory, at 300 eV and Γ. They were interpolated to 4×4×4 wavevectors. The long-ranged forces of the Born charges are left out in this cell, where the filled and empty levels at that k-point, which may be a defect's, lie within 0.5 eV, and the levels there are smeared by 0.05 eV. A mode's diffusivity sums its couplings to the others by the heat flux, and we gave that sum's delta function a Gaussian's standard deviation of 0.49 meV, which is four spacings of the lower half of the modes. The modes have Bose–Einstein statistics, and the structure is frozen at every temperature. Anharmonicity, the long free paths of sound waves, any electrons' heat and a film's interfaces are left out.", "known_error": "It usually reads low, and it failed its check on changes. For about 35 chalcogenide glasses and films at room temperature, it gave a median of about 0.75 of the measured value, and 0.6 to 1.15 for eight in ten. Most bulk selenides read about 0.7, as did Ge₂Sb₂Te₅, the best-measured film, while one laboratory's films and two Te-rich glasses mostly read high. It followed the changes among bulk Ge–Ga–Se glasses, but among like tellurides it did worse than assuming none. Other temperatures are unchecked, and many such glasses soften or crystallise below 600 K.", "at_300_k_w_per_m_k": 0.15, "along_x_y_and_z_at_300_k_w_per_m_k": [0.153, 0.148, 0.149], "by_temperature_w_per_m_k": {"100 K": 0.137, "150 K": 0.144, "200 K": 0.147, "250 K": 0.149, "300 K": 0.15, "400 K": 0.151, "500 K": 0.151, "600 K": 0.151}}, "run_times": ["r²SCAN+rVV10 relaxation, perturbation theory and Allen–Feldman sums in our DFT code (98 atoms): 604 s on 16 vCPUs (AMD EPYC)."]}